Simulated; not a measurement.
{"formula": "Ca4Ag2ZnIn", "space_group": "R-3m", "property": "Bader charges", "method": {"name": "r²SCAN, with Bader's analysis of the density", "program": "our DFT code", "known_error": "In our tests on over 100 crystals, our DFT code's and VASP's mean charges of an element differed by 0.01 e in the median, and by about 0.3 e at most, in perchlorates, where our DFT code's match a calculation with all the electrons."}, "notes": ["A Bader charge is not an oxidation state: in a salt it's usually smaller, and in an alloy it also counts how the atoms share the space.", "Our own script averages the atoms' charges, and gives any maximum of the density on a bond between two like atoms of a non-metal or metalloid to those atoms.", "Electrons between the atoms, as in an electride, count as an atom's unless the density has a maximum there."], "structure": {"cell": {"a": 5.258, "c": 25.793}, "sites": [["Ca", "6c", 0, 0, 0.1225], ["Ca", "6c", 0, 0, 0.373], ["Ag", "6c", 0, 0, 0.2482], ["Zn", "3a", 0, 0, 0], ["In", "3b", 0, 0, 0.5]], "relaxed_in": "r²SCAN", "starting_structure": "a calculated one from the Alexandria database"}, "values": {"mean_charges_e": {"Ca": 1.32, "Ag": -1.33, "Zn": -1.18, "In": -1.45}, "mean_basin_volumes_Å3": {"Ca": 15.3, "Ag": 35.5, "Zn": 33.6, "In": 40.0}}, "ground_state": {"method": "r²SCAN", "program": "our DFT code", "energy_above_hull_meV_per_atom": 43, "magnetic_order": "none"}, "run_times": {"this_property": ["Our DFT code, r²SCAN single point with Bader charges (8 atoms, 500 k-points): 20 s on 4 vCPUs (AMD EPYC)."]}}